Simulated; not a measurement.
{"material": "amorphous Si₈₁Al₁₉ oxynitride with 50% N", "family": "silicate glasses and oxynitrides", "design": {"base": "Si", "second": "Al", "second_percent": 19, "third": null, "third_percent": 0, "fourth": null, "fourth_percent": 0, "nitrogen": 50}, "nominal_atomic_percent": {"Al": 7.53, "N": 30.19, "O": 30.19, "Si": 32.09}, "method": "One cell of this glass, which learned potentials quenched from the melt and DFT then relaxed. One cell's values scatter about the glass's. Springs kept the hot anions from pairing. So fast a quench leaves more disorder than a real glass has, and the composition may really crystallise or unmix. VASP then calculated the cells in r²SCAN+rVV10 at one k-point, without spin. A cell counts as relaxed if no force is over 0.15 eV/Å. A learned potential proposes how the ions follow a strain or a field, and directions in which it slides are pinned. That can leave one cell's modulus a fifth too high. The moduli are Voigt's averages, an upper bound. Neighbours are counted within 1.32 times the cation's usual distance to its three nearest anions, and their means are over the cations. The mean bond length averages each kind of bond's median. The formation energy is from the elements' crystals and molecules, whose runs had their own cutoff and k-meshes, with no correction. The electrons' responses are plain r²SCAN's. The spectrum is of independent electrons on a finer mesh, with the empty bands raised by HSE06's shift. Tauc's line is fitted where α is 30,000 to 200,000 per cm, and no gap is given where it ends well below the cells' lowest transitions. The index is at 633 nm, from ε∞ in a finite field, with that spectrum's dispersion.", "check_against_measurements": {"summary": "Against measurements on dense films and bulk glasses of oxides and oxynitrides, this method's mean error, and its root-mean-square error in a change, were: density 1% low and 5% (45 cases); Young's modulus 18% low and 21% (29 cases); index 1% high and 3% (34 cases); dielectric constant κ 3% low and 37% (76 cases); Tauc gap 13% low and 23% (31 cases, and 1 with no value). Over amorphous materials of all sorts, they were 1% high and 2% for 50 bond lengths, and 1% high and 13% for 53 coordination numbers. No formation energy or thermal conductivity was compared.", "properties": {"density": {"bar": "met", "least_change_taken_as_resolved": "12%"}, "Young's modulus": {"bar": "missed, with an error in a change of 21% (23% among films), against a bar of 11% and 64% for predicting no change", "least_change_taken_as_resolved": "26%"}, "refractive index": {"bar": "missed, with an error in a change of 4.1% among films, against a bar of 3.5% and 19% for predicting no change", "least_change_taken_as_resolved": "7%"}, "dielectric constant κ": {"bar": "missed, with an error in a change of 37% (45% among films), against a bar of 15% and 90% for predicting no change", "least_change_taken_as_resolved": "45%"}, "Tauc gap": {"bar": "missed, with an error in a change of 23%, against a bar of 9% and 39% for predicting no change", "least_change_taken_as_resolved": "26%"}, "mean bond length": {"bar": "missed, with an error in a change of 2.7% among films, against a bar of 2% and 22% for predicting no change", "least_change_taken_as_resolved": "4%"}, "mean coordination number": {"bar": "missed, with an error in a change of 13% (15% among films), against a bar of 10% and 69% for predicting no change", "least_change_taken_as_resolved": "17%"}}}, "atoms_in_the_cell": {"Al": 8, "N": 30, "O": 31, "Si": 32}, "density_g_per_cm3": 2.784, "youngs_modulus_gpa": 162.927, "mean_coordination": 4.025, "mean_bond_length_angstrom": 1.716, "formation_energy_ev_per_atom": -1.966, "static_dielectric_constant": 6.822, "refractive_index": 1.778, "tauc_gap_ev": 5.34, "bulk_modulus_gpa": 97.266, "shear_modulus_gpa": 66.728, "electronic_dielectric_constant": 3.096, "hse06_gap_between_levels_at_gamma_ev": 4.727, "failures": [], "structure_from_the_learned_potential": {"cubic_cell_side_angstrom": 10.668, "positions_angstrom": {"Al": [[6.394, 3.701, 7.318], [9.161, 6.409, 2.209], [2.673, 1.005, 8.679], [7.713, 4.034, 4.897], [1.382, 7.186, 0.318], [0.418, 9.357, 6.098], [6.21, 6.934, 7.319], [7.699, 2.282, 10.346]], "N": [[0.137, 7.411, 1.868], [6.663, 0.505, 0.056], [8.363, 2.053, 1.322], [0.128, 3.1, 2.536], [0.469, 3.325, 10.522], [0.578, 8.583, 7.746], [0.792, 8.859, 4.379], [2.604, 1.985, 7.11], [0.884, 0.69, 9.019], [7.038, 5.652, 4.291], [6.169, 5.419, 8.213], [5.627, 8.458, 1.572], [8.963, 1.635, 9.275], [8.647, 2.932, 3.852], [1.006, 6.17, 9.387], [0.043, 3.544, 5.394], [2.579, 3.996, 8.903], [3.674, 10.184, 0.733], [9.391, 6.845, 4.026], [3.995, 1.678, 9.801], [2.653, 0.234, 3.131], [0.007, 3.479, 8.17], [7.656, 7.598, 6.395], [0.812, 8.876, 10.446], [2.553, 4.587, 6.035], [6.721, 1.762, 7.48], [5.487, 10.173, 8.509], [4.683, 1.873, 1.884], [1.464, 6.182, 4.442], [4.847, 4.158, 0.062]], "O": [[0.787, 10.038, 2.06], [6.896, 8.282, 3.998], [8.256, 3.965, 6.615], [7.158, 8.497, 9.931], [4.419, 6.207, 4.972], [6.784, 10.196, 6.04], [5.128, 10.328, 3.57], [4.373, 8.103, 9.857], [3.824, 1.862, 4.613], [0.07, 0.943, 4.111], [2.484, 7.064, 6.882], [4.882, 4.435, 2.96], [2.829, 9.801, 8.534], [0.211, 5.865, 6.805], [8.805, 4.801, 1.678], [9.397, 9.716, 5.992], [4.356, 0.179, 6.366], [5.895, 3.842, 5.463], [8.092, 10.134, 8.182], [1.826, 0.011, 5.593], [1.753, 1.437, 0.912], [2.669, 3.763, 1.606], [9.387, 1.639, 6.676], [9.201, 10.037, 0.846], [2.91, 7.508, 1.172], [8.172, 7.619, 1.498], [4.832, 7.972, 7.324], [6.467, 6.179, 0.225], [4.626, 3.443, 7.876], [7.426, 10.387, 2.645], [7.22, 3.77, 9.729]], "Si": [[5.451, 5.067, 4.366], [7.828, 7.106, 4.686], [6.848, 7.659, 0.651], [1.268, 2.945, 1.307], [0.966, 4.428, 9.276], [4.175, 0.947, 3.301], [6.866, 9.991, 9.431], [0.346, 7.37, 3.743], [4.311, 3.619, 1.659], [4.764, 0.883, 0.418], [4.301, 8.943, 8.472], [2.229, 0.055, 1.53], [10.489, 9.058, 1.129], [4.099, 8.5, 0.758], [10.314, 2.511, 4.071], [6.176, 4.997, 9.863], [6.249, 9.316, 2.979], [2.888, 6.202, 5.536], [9.765, 3.25, 6.792], [9.064, 3.308, 2.217], [8.305, 1.201, 7.806], [1.047, 9.651, 8.985], [1.22, 10.434, 3.924], [1.05, 6.92, 7.782], [4.019, 3.338, 9.5], [5.803, 0.374, 7.038], [0.905, 4.97, 5.568], [3.008, 3.59, 7.292], [8.001, 9.252, 6.533], [10.594, 2.114, 9.314], [8.031, 0.413, 1.356], [3.096, 1.053, 5.853]]}}, "structure_relaxed_by_dft": {"cubic_cell_side_angstrom": 10.659, "positions_angstrom": {"Al": [[6.368, 3.69, 7.294], [9.158, 6.399, 2.207], [2.683, 1.0, 8.669], [7.693, 4.027, 4.885], [1.394, 7.173, 0.324], [0.431, 9.37, 6.093], [6.221, 6.919, 7.322], [7.698, 2.263, 10.347]], "N": [[0.147, 7.401, 1.866], [6.656, 0.503, 0.062], [8.38, 2.033, 1.326], [0.132, 3.104, 2.543], [0.468, 3.324, 10.518], [0.561, 8.583, 7.743], [0.79, 8.847, 4.374], [2.578, 1.984, 7.1], [0.89, 0.693, 9.015], [7.028, 5.65, 4.287], [6.182, 5.39, 8.205], [5.63, 8.453, 1.576], [8.956, 1.621, 9.265], [8.637, 2.933, 3.844], [1.001, 6.173, 9.379], [0.042, 3.549, 5.39], [2.567, 4.002, 8.893], [3.671, 10.172, 0.726], [9.391, 6.83, 4.024], [3.997, 1.682, 9.785], [2.651, 0.217, 3.119], [10.65, 3.481, 8.172], [7.664, 7.587, 6.398], [0.839, 8.875, 10.451], [2.552, 4.588, 6.025], [6.712, 1.768, 7.474], [5.485, 10.152, 8.493], [4.673, 1.877, 1.883], [1.474, 6.177, 4.429], [4.829, 4.167, 0.064]], "O": [[0.771, 10.032, 2.073], [6.897, 8.273, 4.005], [8.242, 3.97, 6.6], [7.158, 8.49, 9.919], [4.412, 6.216, 4.962], [6.781, 10.191, 6.024], [5.129, 10.327, 3.572], [4.369, 8.084, 9.849], [3.786, 1.871, 4.599], [0.07, 0.943, 4.113], [2.477, 7.067, 6.878], [4.877, 4.438, 2.954], [2.832, 9.786, 8.525], [0.202, 5.864, 6.795], [8.793, 4.794, 1.675], [9.395, 9.716, 5.974], [4.351, 0.193, 6.356], [5.876, 3.838, 5.451], [8.079, 10.13, 8.159], [1.822, 10.655, 5.588], [1.75, 1.435, 0.917], [2.661, 3.765, 1.61], [9.382, 1.649, 6.671], [9.194, 10.013, 0.83], [2.916, 7.489, 1.186], [8.177, 7.61, 1.495], [4.833, 7.943, 7.314], [6.449, 6.182, 0.223], [4.611, 3.449, 7.862], [7.44, 10.361, 2.652], [7.224, 3.766, 9.794]], "Si": [[5.441, 5.073, 4.356], [7.83, 7.093, 4.688], [6.849, 7.655, 0.653], [1.264, 2.941, 1.312], [0.953, 4.431, 9.271], [4.165, 0.947, 3.296], [6.861, 9.983, 9.421], [0.353, 7.361, 3.739], [4.304, 3.62, 1.654], [4.759, 0.886, 0.416], [4.302, 8.922, 8.461], [2.223, 0.043, 1.516], [10.484, 9.04, 1.129], [4.099, 8.489, 0.762], [10.3, 2.509, 4.073], [6.179, 4.99, 9.859], [6.246, 9.308, 2.987], [2.885, 6.202, 5.532], [9.753, 3.264, 6.785], [9.058, 3.301, 2.213], [8.298, 1.205, 7.794], [1.048, 9.645, 8.979], [1.211, 10.418, 3.902], [1.036, 6.925, 7.776], [4.005, 3.348, 9.493], [5.799, 0.373, 7.028], [0.904, 4.972, 5.555], [2.995, 3.585, 7.283], [7.999, 9.243, 6.511], [10.58, 2.112, 9.309], [8.033, 0.401, 1.361], [3.079, 1.055, 5.848]]}}, "run_times": ["melt and quench on the learned potential PET-MAD-S 1.6 (with VASP's single points, to correct its pressure), 6 runs (96 to 101 atoms): 2,776 to 7,513 s each on 4 vCPUs (AMD EPYC, Intel Xeon).", "r²SCAN+rVV10 relaxation in VASP, 6 runs (96 to 101 atoms): 193 to 809 s each on 16 vCPUs (AMD EPYC, Intel Xeon).", "r²SCAN response to a field in VASP, 4 runs (96 to 101 atoms): 848 to 1,297 s each on 16 vCPUs (AMD EPYC, Intel Xeon).", "r²SCAN+rVV10 force constants in VASP, 4 runs (96 to 101 atoms): 425 to 759 s each on 16 vCPUs (AMD EPYC, Intel Xeon).", "r²SCAN+rVV10 elastic constants in VASP, 6 runs (96 to 101 atoms): 558 to 808 s each on 16 vCPUs (AMD EPYC, Intel Xeon).", "HSE06 levels in VASP, 4 runs (96 to 101 atoms): 88 to 114 s each on 16 vCPUs (AMD EPYC, Intel Xeon).", "r²SCAN optical spectrum in VASP, 4 runs (96 to 101 atoms): 399 to 580 s each on 16 vCPUs (AMD EPYC)."]}